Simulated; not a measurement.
{"title": "Selective deposition: a molecule's loss from a full layer of BuNH₂ [butylamine] on bare W(110), by H₂ [hydrogen]", "notation": "A star marks what is bound to the surface. Where an atom or a bond is called the face's, it may be the layer's.", "scope": "Only a few sorts of loss were searched, and “the by-product” is whatever leaves the layer. The co-reactant has to react within the layer. Any that splits elsewhere on the metal and diffuses in is left out. No other isomer of what leaves was searched.", "series": [{"series": "Selective deposition: a molecule's loss from a layer of BuNH₂ [butylamine] on each surface, by H₂ [hydrogen]", "what_changes": "the surface"}, {"series": "Selective deposition: a molecule's loss from a layer of each inhibitor on bare W(110), by H₂ [hydrogen]", "what_changes": "the inhibitor"}, {"series": "Selective deposition: a molecule's loss from a layer of BuNH₂ [butylamine] on bare W(110), by each co-reactant", "what_changes": "the co-reactant"}], "method": {"slab": "The slab was cut from the bulk crystal, with 4 atomic layers. The lowest 2 are held at the bulk's places. Its pattern was then repeated in a wider cell. It carries a layer of C₄H₁₀N from BuNH₂, held by N–W bonds (BuNH₂ → C₄H₁₀N* + ½ H₂), with 9 in the cell, or 6.1 per nm². Learned potentials proposed that packing, and it's full by our own criterion. For each sort of loss up to three molecules were tried, from the half that the potential finds better held (or the nearest pairs, for a disulfide), and the easiest is given. A weaker one may go sooner, and the last ones later. For this record DFT relaxed all but the 42 held atoms of the slab's 219 (W₈₄C₃₆H₉₀N₉), in a periodic cell of 12.94 by 12.94 Å at 118° (1.48 nm²) that is 30 Å high.", "dft": "Plane-wave PAW DFT, with a cutoff of 510 eV (around which the plane waves fade out), a 2×2 mesh of k-points shifted from Γ by 0.5 and 0.5 of a step, Gaussian smearing of 0.2 eV and a dipole correction. Each gas is one molecule in a box, at the same cutoff. Structures were converged on r²SCAN+rVV10's own forces, to 0.03 eV/Å unless a doubt says otherwise, by our optimiser, in which a learned potential only chooses the next point. Each energy is then a single point with a search for lower electronic states, magnetic ones included. The values in optB88-vdW, rev-vdW-DF2 and RPBE are such single points on r²SCAN+rVV10's structures, and not those methods' own minima or saddles. RPBE has no dispersion term, so can put a state that dispersion binds, as it does a large adsorbed molecule, far too high.", "search_for_poses": "The bound state is the lowest unreacted one that the searches for reactions met, so only places near the reacting sites were tried.", "search_for_reactions": "The sorts of reaction were chosen by rule, from the molecule's groups and the face's sites. Each was searched with the potential PET-MAD (PET-MAD-S 1.6, learned from r²SCAN without spin), with D3(BJ) added, from many docked starts at a few sites of each kind, by climbing from half-made bonds and by driving them. DFT followed the likeliest paths of the likeliest sorts, going by their tops and by how firmly their products are held. A product is its own path's, and a lower one may lie at another site. A saddle has a negative curvature in DFT, and was followed down on both sides. No barrier was searched for between the gas, the bound state and a path's own start. A lower path, or another reaction altogether, may exist.", "warnings": "The optimiser's points go through the program's interface for dynamics, which can warn of a trajectory's energy whenever the search jumps to an unrelated structure. A real change of electronic state at a given structure shows against its single point, and is then listed as a doubt.", "states": "All of these are r²SCAN+rVV10's, unless a key names another method. An atom's number is its place in the cell, and a bonded neighbour is any atom within about 1.3 times the sum of the covalent radii, which at a saddle can be a mere contact. Energies count from the surface before the step, with any arriving gas far away. An imaginary wavenumber is from DFT's curvature along a direction that the optimiser's model gave, so its size is a lower limit. Where a molecule has no bound empty level, its LUMO is a state of its box. The dipole is the whole cell's, and is positive where its positive end is on top. Lists of vibrations hold the other atoms still, and so can give a smaller imaginary one. Positions are those of the molecule and the atoms that hold it, with the vacuum along +z."}, "known_errors": ["This method's transition states missed our check against measurements: r²SCAN+rVV10 put 18 of 19, mostly of small molecules on silicon and metals, lower against the gas than experiments do, and was off by 0.38 eV on average (76% of their mean size, or 3.7 decades in a rate at 250 °C), and rev-vdW-DF2 by 0.30 eV (59%). A second check judged r²SCAN+rVV10's mean errors by pass marks that we fixed beforehand. Its measurements are mostly of small molecules, and its desorptions mostly of weakly bound ones, near 200 K. The 55 free-energy barriers to desorption from metals were 22% off, mostly too high, which passes, but is no better than guessing one value for all (rev-vdW-DF2 was 30% off, mostly too low, and misses). Without Au and Ag r²SCAN+rVV10's error is 32%, which would miss. The 31 on bare oxides and graphite were 18% off, which passes (rev-vdW-DF2 was 29% off, and misses). The 20 prefactors of desorption were 1.5 decades off, mostly too high, which only just passes, but is no better than guessing one value for all. The 16 free-energy barriers to a first reaction on metals were 26% off, mostly too low, which misses (rev-vdW-DF2 was 26% off, mostly too low, and misses). The 14 free-energy barriers to a layer's decomposition on metals were 51% off, mostly too high, which misses, and is no better than guessing one value for all (rev-vdW-DF2 was 50% off, and misses). The worst was four times too high, in a perfect layer that left its fragments no free site, and 3 more layers gave no value. The 10 chances that a precursor reacts at a collision were 4.2 decades off, too high in 8, which misses, and is no better than guessing one value for all (rev-vdW-DF2 was 4.0 decades off, too high in 8, and misses). About half of those references are our estimates from the dose that saturates a face, whereas the calculation is for its best site. The 12 chances that H₂ or CH₄ reacts at a collision with a metal were 1.6 decades off, too high in 12, which passes (rev-vdW-DF2 was 1.0 decades off, too high in 10, and passes). The 43 full layers' densities were 27% off, which misses. On metals the outcome was right for 42 of 43 molecules that react on heating, and 18 of 27 that leave whole, which misses. Another 5 of its slowest cases hadn't ended. No rate was checked for a precursor of Mo, Ru or Hf, on a native oxide, or for any precursor on a layer.", "Outside the rates, energies are electronic ones, extrapolated to no smearing, with no zero-point, thermal or entropy terms and no spin–orbit coupling. They hold for this slab and coverage, and the slab's size wasn't varied for this case.", "The layer is one small, perfect patch, and its neighbours' rearranging adds noise to every energy. A molecule beside a gap, a step or an earlier loss may go much sooner. One that has made further bonds to the face or to its neighbours, which this layer leaves out, may go much later.", "These are calculated steps on ideal slabs, and no forecast of whether or where a film grows, even where the methods agree. A rule that we built on such steps called 22 of 50 published cases of selective deposition rightly (44%), where always saying “no selectivity” gets 25."], "doubts": ["Some of these results are doubtful; see the notes after them."], "reactions": [{"sort": "the group's replacement by the co-reactant", "equation": "C₄H₁₀N* + H₂ → BuNH₂ + H*", "reacting_bonds": {"where_the_path's_search_began": "at a W atom bonded to ten W, for the third molecule that was tried", "bonds_to_form": ["H221–N179"], "bonds_to_break": ["H220–H221"], "pairs_that_the_search_drew_together": ["H220–W71"], "bonds_free_to_break_or_stay": ["N179–W65", "N179–W70"]}, "outcome": "Three saddles were found on the path.", "doubts": ["Some of these results are doubtful; see the notes after them."], "values": [{"quantity": "energy of the highest saddle, from the reactants apart", "eV": {"optB88-vdW": 0.62, "rev-vdW-DF2": 0.51, "RPBE": 0.71}}, {"quantity": "largest rise to a saddle on the path itself, between the two states that give it in r²SCAN+rVV10", "definition": "The energy of saddle 3 less that of the path's start. It's the path's largest rise from a minimum to a later saddle.", "eV": {"r²SCAN+rVV10": 1.9, "optB88-vdW": 1.83, "rev-vdW-DF2": 1.79, "RPBE": 1.7}, "agreement": "The slab's 3 methods with dispersion span 0.11 eV, or 6% of r²SCAN+rVV10's value."}, {"quantity": "reaction energy with all the products on the surface, from the reactants apart", "eV": {"r²SCAN+rVV10": 0.17, "optB88-vdW": 0.35, "rev-vdW-DF2": 0.3, "RPBE": 0.36}, "agreement": "The slab's 3 methods with dispersion agree on the sign, and span 0.18 eV, or 106% of r²SCAN+rVV10's value. RPBE, without dispersion, has the same sign as r²SCAN+rVV10."}, {"quantity": "reaction energy with the by-product in the gas, from the reactants apart", "eV": {"r²SCAN+rVV10": 0.48, "optB88-vdW": 0.68, "rev-vdW-DF2": 0.43, "RPBE": -1.68}, "agreement": "The slab's 3 methods with dispersion agree on the sign, and span 0.25 eV, or 52% of r²SCAN+rVV10's value. RPBE, without dispersion, has the opposite sign to r²SCAN+rVV10."}, {"quantity": "desorption energy of the by-product, which includes the surface's relaxation afterwards, with no barrier searched for"}], "notes": ["Where two minima follow each other on the path, the saddle between them wasn't located. They can differ in conformation or in bonding."], "states": [{"state": "the path's start", "is": "a minimum", "energy_eV": -1.51, "lengths_Å": {"H221–N179": 2.63, "H220–H221": 3.85, "H220–W71": 4.34, "N179–W65": 2.17, "N179–W70": 2.21}, "bonded_neighbours_Å": {"W65": "N179 2.17, 10 W at 2.62 to 3.18", "W70": "N179 2.21, 10 W at 2.63 to 3.22", "W71": "H221 1.91, 10 W at 2.59 to 3.11", "N179": "H189 1.02, C178 1.47, W65 2.17, W70 2.21", "H220": "W67 1.87, W83 1.87", "H221": "W71 1.91, W66 1.93"}, "bader_charges_e": {"W65": 0.38, "W70": 0.23, "W71": 0.16, "N179": -1.24, "H220": -0.46, "H221": -0.49, "sum over the atoms from the gas": -0.95}, "work_function_eV": 2.68, "dipole_e_Å": 1.94, "other_bonds_since_the_reactants": "W66–H221, W67–H220, W71–H221 and W83–H220 formed"}, {"state": "saddle 1", "is": "a saddle", "energy_eV": -1.24, "lengths_Å": {"H221–N179": 2.67, "H220–H221": 4.24, "H220–W71": 4.41, "N179–W65": 2.16, "N179–W70": 2.21}, "angles_deg": {"H220–H221–N179": 133, "W65–N179–H221": 45, "W70–N179–H221": 109}, "imaginary_wavenumber_per_cm": 650, "bonded_neighbours_Å": {"W65": "H221 1.89, N179 2.16, 10 W at 2.62 to 3.21", "W70": "N179 2.21, 10 W at 2.63 to 3.22", "W71": "10 W at 2.58 to 3.09", "N179": "H189 1.02, C178 1.47, W65 2.16, W70 2.21", "H220": "W83 1.87, W67 1.87", "H221": "W65 1.89, W66 1.90"}, "bader_charges_e": {"W65": 0.41, "W70": 0.23, "W71": 0.07, "N179": -1.24, "H220": -0.46, "H221": -0.46}, "work_function_eV": 2.66, "dipole_e_Å": 1.96, "other_bonds_since_the_reactants": "W66–H221, W67–H220 and W83–H220 formed"}, {"state": "intermediate 1", "is": "a minimum", "energy_eV": -1.46, "lengths_Å": {"H221–N179": 2.96, "H220–H221": 4.6, "H220–W71": 4.41, "N179–W65": 2.16, "N179–W70": 2.21}, "other_bonds_since_the_reactants": "W65–H221, W66–H221, W67–H220, W82–H221 and W83–H220 formed"}, {"state": "intermediate 2", "is": "a minimum", "energy_eV": -1.21, "lengths_Å": {"H221–N179": 2.95, "H220–H221": 3.02, "H220–W71": 2.99, "N179–W65": 2.16, "N179–W70": 2.22}, "other_bonds_since_the_reactants": "W65–H221, W66–H220, W66–H221, W67–H220 and W82–H221 formed"}, {"state": "saddle 2", "is": "a saddle", "energy_eV": -1.21, "lengths_Å": {"H221–N179": 2.95, "H220–H221": 2.81, "H220–W71": 2.59, "N179–W65": 2.16, "N179–W70": 2.22}, "angles_deg": {"H220–H221–N179": 94, "W65–N179–H221": 41, "W70–N179–H221": 114}, "imaginary_wavenumber_per_cm": 151, "bonded_neighbours_Å": {"W65": "H221 1.94, N179 2.16, 10 W at 2.65 to 3.23", "W70": "N179 2.22, 10 W at 2.65 to 3.21", "W71": "10 W at 2.58 to 3.10", "N179": "H189 1.02, C178 1.47, W65 2.16, W70 2.22", "H220": "W66 1.79, W67 1.92", "H221": "W82 1.93, W65 1.94, W66 2.06"}, "bader_charges_e": {"W65": 0.43, "W70": 0.24, "W71": 0.06, "N179": -1.24, "H220": -0.45, "H221": -0.49}, "work_function_eV": 2.68, "dipole_e_Å": 1.94, "other_bonds_since_the_reactants": "W66–H220, W66–H221, W67–H220 and W82–H221 formed"}, {"state": "intermediate 3", "is": "a minimum", "energy_eV": -1.42, "lengths_Å": {"H221–N179": 2.85, "H220–H221": 2.44, "H220–W71": 1.89, "N179–W65": 2.18, "N179–W70": 2.2}, "other_bonds_since_the_reactants": "W65–H221, W66–H220 and W82–H221 formed"}, {"state": "intermediate 4", "is": "a minimum", "energy_eV": -1.31, "lengths_Å": {"H221–N179": 2.53, "H220–H221": 2.89, "H220–W71": 1.92, "N179–W65": 2.2, "N179–W70": 2.16}, "other_bonds_since_the_reactants": "W64–H221, W65–H220, W65–H221 and W66–H220 formed"}, {"state": "saddle 3", "is": "a saddle", "lengths_Å": {"H221–N179": 1.3, "H220–H221": 2.71, "H220–W71": 1.9, "N179–W65": 2.38, "N179–W70": 2.29}, "angles_deg": {"H220–H221–N179": 79, "W65–N179–H221": 52, "W70–N179–H221": 117}, "imaginary_wavenumber_per_cm": 1190, "bonded_neighbours_Å": {"W65": "H221 1.89, N179 2.38, 10 W at 2.61 to 3.20", "W70": "N179 2.29, 10 W at 2.63 to 3.23", "W71": "H220 1.90, 10 W at 2.60 to 3.12", "N179": "H189 1.02, H221 1.30, C178 1.48, W70 2.29, W65 2.38", "H220": "W71 1.90, W66 1.96", "H221": "N179 1.30, W65 1.89"}, "bader_charges_e": {"W65": 0.18, "W70": 0.17, "W71": 0.14, "N179": -1.14, "H220": -0.49, "H221": 0.09}, "work_function_eV": 2.58, "dipole_e_Å": 2.03, "other_bonds_since_the_reactants": "W66–H220 formed"}, {"state": "the path's end", "is": "a minimum", "energy_eV": 0.17, "lengths_Å": {"H221–N179": 1.06, "H220–H221": 2.86, "H220–W71": 1.9, "N179–W65": 2.6, "N179–W70": 2.43}, "bonded_neighbours_Å": {"W65": "H221 2.14, N179 2.60, 10 W at 2.62 to 3.18", "W70": "N179 2.43, 10 W at 2.64 to 3.24", "W71": "H220 1.90, 10 W at 2.61 to 3.13", "N179": "H189 1.02, H221 1.06, C178 1.48, W70 2.43, W65 2.60", "H220": "W71 1.90, W66 1.91", "H221": "N179 1.06, W65 2.14"}, "bader_charges_e": {"W65": 0.01, "W70": 0.11, "W71": 0.14, "N179": -1.11, "H220": -0.49, "H221": 0.3}, "work_function_eV": 2.53, "dipole_e_Å": 2.07, "other_bonds_since_the_reactants": "W65–H221 and W66–H220 formed"}, {"state": "the surface after the step", "is": "a minimum", "lengths_Å": {"H220–W71": 1.9}, "bonded_neighbours_Å": {"W65": "H220 2.11, 10 W at 2.64 to 3.16", "W70": "10 W at 2.63 to 3.15", "W71": "H220 1.90, 10 W at 2.62 to 3.15", "H220": "W71 1.90, W66 2.06, W65 2.11"}, "bader_charges_e": {"W65": 0.06, "W70": -0.02, "W71": 0.12, "H220": -0.51}, "work_function_eV": 2.76, "dipole_e_Å": 1.88, "other_bonds_since_the_reactants": "W65–H220 and W66–H220 formed"}, {"state": "the leaving gas", "is": "a molecule of C₄H₁₁N", "lengths_Å": {"H221–N179": 1.01}, "bonded_neighbours_Å": {"N179": "H189 1.01, H221 1.01, C178 1.46", "H221": "N179 1.01"}, "bader_charges_e": {"N179": -1.04, "H221": 0.34}, "homo_lumo_gap_eV": {"r²SCAN+rVV10": 5.53}}], "vibrations_at_its_top": {"method": "r²SCAN+rVV10, harmonic, with imaginary wavenumbers written as negative", "moving_atoms": "C4H12NW", "zero_point_energy_less_the_reactants_eV": 0.07, "wavenumbers_per_cm": [3404, 3104, 3080, 3061, 3048, 3022, 3015, 3013, 2996, 2984, 1690, 1494, 1485, 1480, 1465, 1454, 1397, 1372, 1370, 1341, 1327, 1317, 1294, 1266, 1239, 1184, 1128, 1122, 1066, 1053, 1033, 977, 926, 908, 788, 733, 573, 529, 429, 385, 348, 300, 286, 245, 196, 179, 152, 149, 138, 130, 125, 107, 95, -1196]}, "positions_Å": {"saddle 3": "W65 2.13 6.52 12.64; W66 -0.60 8.17 12.68; W70 4.60 7.75 12.69; W71 1.91 9.28 12.52; C175 1.11 7.17 18.97; C176 1.93 7.94 17.95; C177 2.14 7.15 16.66; C178 3.05 7.87 15.67; N179 3.48 7.01 14.54; H180 0.14 6.86 18.56; H181 1.62 6.26 19.29; H182 0.91 7.77 19.87; H183 1.44 8.89 17.72; H184 2.90 8.20 18.38; H185 1.17 6.95 16.18; H186 2.56 6.17 16.91; H187 2.56 8.75 15.25; H188 3.96 8.22 16.16; H189 4.15 6.33 14.90; H220 1.05 8.08 13.73; H221 2.67 6.01 14.37", "the surface after the step": "W65 2.10 6.55 12.61; W66 -0.58 8.15 12.71; W70 4.66 7.74 12.58; W71 1.96 9.23 12.59; H220 1.16 8.01 13.81"}, "notes_on_the_results": {"doubts": ["At the path's start H220–H221 parted already. No saddle was located for that, and one may lie higher."]}}], "notes_on_the_results": {"doubts": ["The layer is crowded, in that its weakest molecule gains 0.7 eV less than a lone one in r²SCAN+rVV10. Any one molecule's loss can relieve that, so a fast loss may only thin the layer.", "No bound state of the whole molecule was found."]}, "run_times": ["r²SCAN+rVV10 relaxation, with the learned potential PET-MAD choosing the steps, 5 runs (205 to 221 atoms): 337 to 823 s each on 16 vCPUs (Intel Xeon).", "r²SCAN+rVV10 single point, with a search for lower electronic states, 14 runs (205 to 221 atoms): 1,061 to 3,938 s each on 16 vCPUs (AMD EPYC, Intel Xeon).", "r²SCAN+rVV10 relaxation of a molecule in the DFT code, with the learned potential PET-MAD choosing the steps, 2 runs (2 to 16 atoms): 15 to 35 s each on 8 vCPUs (AMD EPYC).", "r²SCAN+rVV10 single point of a molecule in the DFT code, with a search for lower electronic states, 2 runs (2 to 16 atoms): 15 to 54 s each on 8 vCPUs (AMD EPYC).", "search for the step's paths with the learned potential PET-MAD and D3(BJ) (221 atoms): 7,612 s on 32 vCPUs (AMD EPYC).", "r²SCAN+rVV10 search for saddles and their ends in the DFT code, with the learned potential PET-MAD choosing the steps, 3 runs (221 atoms): 2,215 to 19,584 s each on 16 vCPUs (AMD EPYC, Intel Xeon).", "anneals by molecular dynamics, and relaxations with a learned potential, and not DFT (205 atoms): 46 s on one shared H100.", "rev-vdW-DF2 single point of a molecule in the DFT code, with a search for lower electronic states, 2 runs (2 to 16 atoms): 9 to 28 s each on 8 vCPUs (AMD EPYC).", "optB88-vdW single point of a molecule in the DFT code, with a search for lower electronic states, 2 runs (2 to 16 atoms): 10 to 28 s each on 8 vCPUs (AMD EPYC).", "RPBE single point of a molecule in the DFT code, with a search for lower electronic states, 2 runs (2 to 16 atoms): 5 to 18 s each on 8 vCPUs (AMD EPYC).", "rev-vdW-DF2 single point, with a search for lower electronic states (219 atoms): 498 s on 16 vCPUs (AMD EPYC).", "optB88-vdW single point, with a search for lower electronic states (219 atoms): 1,467 s on 16 vCPUs (Intel Xeon).", "RPBE single point, with a search for lower electronic states (219 atoms): 1,045 s on 16 vCPUs (Intel Xeon).", "rev-vdW-DF2 single points on 6 structures in the DFT code, with a search for lower electronic states (221 atoms): 7,466 s on 16 vCPUs (Intel Xeon).", "optB88-vdW single points on 6 structures in the DFT code, with a search for lower electronic states (221 atoms): 10,107 s on 16 vCPUs (Intel Xeon).", "RPBE single points on 6 structures in the DFT code, with a search for lower electronic states (221 atoms): 2,866 s on 16 vCPUs (Intel Xeon).", "r²SCAN+rVV10 force constants by finite differences in the DFT code, 9 runs (205 to 221 atoms): 685 to 7,953 s each on 16 vCPUs (AMD EPYC, Intel Xeon).", "r²SCAN+rVV10 force constants by finite differences in the DFT code, 2 runs (2 to 16 atoms): 29 to 434 s each on 8 vCPUs (AMD EPYC)."]}